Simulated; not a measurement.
{"formula": "Mg3SnTe4", "space_group": "P2/c", "property": "phonon spectrum", "method": {"name": "harmonic phonons by finite displacements in r²SCAN+rVV10", "program": "The DFT code for the forces and phonopy 4.13 for the interpolation, with our own scripts for the force constants and sums", "known_error": "In our tests of r²SCAN on insulators without moments, the highest optical frequency at Γ, without any longitudinal shift, was typically 1.3% from the measured one (91 crystals) and the entropy at 298 K 1.2% (62), with nine in ten within about 6 and 4%, but one soft polar mode was 30% too low."}, "notes": ["The force constants are from frozen waves at 8 distinct wavevectors, on a superlattice that is at least 14 Å across.", "The LO–TO splitting is from Born charges and ε∞ found by perturbation theory with r²SCAN.", "The optical frequencies at Γ are without the shift of the longitudinal modes.", "The sums over the modes are given whether or not the crystal survives to each temperature, and leave out anharmonicity and thermal expansion.", "An instability between the calculated wavevectors could be missed, as could a weak one to a uniform strain.", "The Debye temperature is that of a Debye spectrum with the same mean frequency, and can lie far from the usual one, which rests on the sound waves.", "The dispersion's lines are in the reciprocal axes of the conventional cell, and run from Γ up to the wave that doubles the primitive cell. A point with * is interpolated, which is least sure for the lowest branches, and can make a real mode imaginary. At ζ = 0 the longitudinal modes have their shift for that direction.", "Wavevectors q are in the reciprocal axes of the conventional cell.", "The values leave out spin–orbit coupling.", "The remaining notes are on the crystal's structure and ground state.", "Without spin–orbit coupling, a narrow gap in r²SCAN+rVV10 of a compound of Sb, Te, Hg or Tl can be too wide as well as too narrow."], "structure": {"cell": {"a": 7.409, "b": 8.557, "c": 7.401, "beta": 109.41}, "sites": [["Mg", "2e", 0, 0.1234, 0.25], ["Mg", "2e", 0, 0.6264, 0.25], ["Mg", "2f", 0.5, 0.8768, 0.25], ["Sn", "2f", 0.5, 0.3737, 0.25], ["Te", "4g", 0.2348, 0.3664, 0.501], ["Te", "4g", 0.2463, 0.1176, 0.9911]], "relaxed_in": "r²SCAN+rVV10", "starting_structure": "a calculated one from the Alexandria database"}, "values": {"has_imaginary_modes": false, "highest_frequency_cm-1": 260, "optical_frequencies_at_gamma_cm-1": [46, 47, 58, 58, 60, 63, 65, 66, 70, 70, 72, 73, 75, 86, 92, 95, 95, 96, 100, 100, 101, 104, 106, 114, 116, 120, 122, 123, 131, 132, 134, 137, 138, 157, 161, 171, 171, 178, 178, 195, 199, 209, 209, 239, 239], "highest_longitudinal_frequency_at_gamma_cm-1": 260, "frequencies_at_zone_boundary_cm-1": {"q = (0, 1/2, 0)": [38, 40, 43, 51, 62, 66, 67, 67, 68, 69, 69, 71, 72, 75, 78, 81, 83, 84, 90, 90, 92, 95, 96, 98, 103, 105, 111, 113, 118, 122, 123, 126, 140, 148, 153, 155, 156, 159, 170, 182, 183, 184, 203, 203, 215, 221, 222, 243], "q = (1/2, 0, 1/2)": [41, 41, 43, 43, 47, 47, 51, 51, 58, 58, 67, 67, 70, 70, 73, 73, 87, 87, 96, 96, 98, 98, 102, 102, 109, 109, 116, 116, 122, 122, 128, 128, 130, 130, 140, 140, 162, 162, 171, 171, 180, 180, 202, 202, 210, 210, 239, 239], "q = (1/2, 0, 0)": [49, 49, 53, 55, 60, 63, 65, 67, 69, 72, 73, 74, 78, 78, 79, 81, 82, 82, 87, 91, 93, 94, 95, 96, 98, 102, 104, 106, 117, 120, 120, 131, 142, 143, 149, 156, 161, 162, 162, 171, 179, 205, 205, 206, 210, 213, 222, 259], "q = (0, 1/2, 1/2)": [49, 49, 54, 54, 56, 56, 64, 64, 65, 65, 73, 73, 74, 74, 75, 75, 87, 87, 92, 92, 96, 96, 105, 105, 107, 107, 114, 114, 118, 118, 129, 129, 136, 136, 140, 140, 159, 159, 180, 180, 187, 187, 194, 194, 205, 205, 226, 226], "q = (1/2, 1/2, 0)": [49, 50, 53, 55, 56, 58, 60, 64, 65, 68, 72, 72, 74, 75, 76, 82, 85, 88, 89, 89, 92, 100, 104, 106, 106, 107, 113, 117, 119, 122, 128, 130, 132, 134, 141, 142, 157, 165, 175, 176, 187, 192, 195, 199, 200, 212, 219, 227], "q = (0, 0, 1/2)": [50, 50, 52, 52, 61, 61, 66, 66, 73, 73, 75, 75, 76, 76, 79, 79, 86, 86, 87, 87, 92, 92, 96, 96, 100, 100, 106, 106, 113, 113, 129, 129, 146, 146, 149, 149, 157, 157, 176, 176, 181, 181, 203, 203, 219, 219, 240, 240], "q = (1/2, 1/2, 1/2)": [51, 51, 56, 56, 62, 62, 64, 64, 64, 64, 66, 66, 72, 72, 77, 77, 84, 84, 89, 89, 93, 93, 100, 100, 102, 102, 112, 112, 118, 118, 126, 126, 146, 146, 149, 149, 156, 156, 163, 163, 187, 187, 206, 206, 212, 212, 237, 237]}, "dispersion_cm-1": {"(ζ, 0, 0)": {"ζ = 0": [0, 0, 0, 46, 47, 58, 58, 60, 63, 66, 66, 70, 70, 72, 73, 75, 86, 92, 95, 95, 100, 100, 101, 104, 106, 114, 114, 116, 122, 122, 123, 131, 132, 137, 138, 155, 159, 161, 171, 171, 179, 192, 199, 209, 209, 213, 239, 260], "ζ = 1/4*": [23, 29, 45, 53, 58, 59, 59, 60, 64, 66, 68, 69, 74, 75, 76, 79, 87, 88, 90, 91, 96, 97, 101, 103, 106, 109, 111, 111, 116, 117, 123, 129, 137, 139, 143, 157, 161, 161, 170, 171, 181, 197, 203, 208, 208, 213, 230, 260], "ζ = 1/2": [49, 49, 53, 55, 60, 63, 65, 67, 69, 72, 73, 74, 78, 78, 79, 81, 82, 82, 87, 91, 93, 94, 95, 96, 98, 102, 104, 106, 117, 120, 120, 131, 142, 143, 149, 156, 161, 162, 162, 171, 179, 205, 205, 206, 210, 213, 222, 259]}, "(0, ζ, 0)": {"ζ = 0": [0, 0, 0, 46, 47, 58, 58, 60, 63, 65, 68, 70, 70, 72, 73, 75, 86, 92, 95, 95, 99, 100, 101, 104, 106, 109, 116, 116, 120, 122, 123, 132, 134, 137, 138, 157, 160, 161, 171, 178, 179, 186, 195, 199, 209, 239, 239, 243], "ζ = 1/4*": [21, 25, 39, 52, 53, 56, 61, 65, 65, 68, 69, 71, 74, 75, 76, 77, 83, 86, 92, 94, 95, 95, 101, 102, 104, 108, 112, 115, 119, 120, 122, 129, 138, 140, 144, 156, 159, 164, 170, 181, 182, 184, 198, 201, 212, 230, 232, 243], "ζ = 1/2": [38, 40, 43, 51, 62, 66, 67, 67, 68, 69, 69, 71, 72, 75, 78, 81, 83, 84, 90, 90, 92, 95, 96, 98, 103, 105, 111, 113, 118, 122, 123, 126, 140, 148, 153, 155, 156, 159, 170, 182, 183, 184, 203, 203, 215, 221, 222, 243]}, "(0, 0, ζ)": {"ζ = 0": [0, 0, 0, 46, 47, 58, 58, 60, 63, 66, 67, 70, 70, 72, 73, 75, 92, 95, 95, 95, 99, 100, 101, 101, 104, 106, 114, 116, 122, 123, 128, 131, 132, 137, 138, 148, 161, 165, 171, 171, 179, 184, 199, 209, 209, 230, 239, 246], "ζ = 1/4*": [28, 29, 46, 52, 59, 60, 60, 64, 65, 65, 67, 72, 74, 74, 77, 80, 87, 87, 91, 94, 95, 97, 100, 101, 103, 106, 109, 110, 116, 116, 128, 130, 137, 140, 142, 151, 160, 164, 172, 175, 182, 185, 199, 208, 213, 227, 239, 241], "ζ = 1/2": [50, 50, 52, 52, 61, 61, 66, 66, 73, 73, 75, 75, 76, 76, 79, 79, 86, 86, 87, 87, 92, 92, 96, 96, 100, 100, 106, 106, 113, 113, 129, 129, 146, 146, 149, 149, 157, 157, 176, 176, 181, 181, 203, 203, 219, 219, 240, 240]}}, "density_of_states": {"bin_width_cm-1": 20, "percent_of_modes": [0, 2, 11, 20, 15, 14, 8, 7, 6, 5, 6, 4, 1]}, "mean_frequency_cm-1": 116, "mean_frequency_by_element_cm-1": {"Mg": 164, "Sn": 84, "Te": 88}, "debye_temperature_of_the_mean_frequency_K": 223, "widest_gap_cm-1": 0, "zero_point_energy_meV_per_atom": 21.6, "vibrational_free_energy_meV_per_atom": {"50 K": 20, "100 K": 14, "200 K": -13, "298 K": -52, "600 K": -215, "1000 K": -491}, "vibrational_entropy_J_per_K_mol_atoms": {"50 K": 6.9, "100 K": 18.0, "200 K": 33.1, "298 K": 42.6, "600 K": 59.7, "1000 K": 72.4}, "isochoric_heat_capacity_J_per_K_mol_atoms": {"50 K": 11.9, "100 K": 19.5, "200 K": 23.3, "298 K": 24.2, "600 K": 24.7, "1000 K": 24.9}, "isochoric_specific_heat_at_298_K_J_per_g_K": 0.276, "mean_on_site_force_constant_N_per_m": {"Mg": 42, "Sn": 59, "Te": 66}, "rms_displacement_along_one_axis_at_298_K_Å": {"Mg": 0.136, "Sn": 0.118, "Te": 0.108}, "rms_displacement_along_one_axis_at_0_K_Å": {"Mg": 0.069, "Sn": 0.044, "Te": 0.042}, "rms_displacement_by_axis_at_298_K_Å": {"Mg": {"a": 0.138, "b": 0.133, "c": 0.138}, "Sn": {"a": 0.121, "b": 0.115, "c": 0.121}, "Te": {"a": 0.11, "b": 0.106, "c": 0.111}}}, "ground_state": {"method": "r²SCAN+rVV10", "program": "dft", "energy_above_hull_meV_per_atom": 49, "magnetic_order": "none"}, "notes_on_the_results": {"notes": ["The zone's boundary is listed only where a wave doubles the cell. The softest mode there has 58% of its kinetic energy on Te and 35% on Sn. Sn moves furthest.", "The spectrum has no gap wider than 6 cm⁻¹."]}, "run_times": {"this_property": ["r²SCAN+rVV10 single point, 115 runs: from 27 s (16 atoms, 128 k-points) to 2.4 min (32 atoms, 64 k-points) on 16 vCPUs, summing to 2.7 h.", "r²SCAN DFPT permittivity and Born charges with their ground state (16 atoms, 60 k-points, further k-points of its own for the field's response): 3.2 min on 16 vCPUs (Intel Xeon).", "phonopy, phonon spectrum and thermal properties from given force constants (16 atoms): 4 s on 4 vCPUs (AMD EPYC).", "phonopy, phonon density of states from given force constants (16 atoms): 2 s on 4 vCPUs (AMD EPYC).", "phonopy, phonon dispersion from given force constants (16 atoms): 1 s on 4 vCPUs (AMD EPYC).", "Together these used 45 vCPU-hours."]}}